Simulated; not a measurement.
{"formula": "C10H17NO3S", "space_group": "P-1", "property": "refractive index and optical absorption", "method": {"name": "r²SCAN+rVV10 by independent particles, moved to HSE06's gap, without excitons, local fields, phonons or spin–orbit coupling", "program": "dft", "known_error": "In our tests on three crystals of molecules or rare-gas atoms the refractive index was 6 to 9% too high, partly because their relaxed cells are denser than the measured ones."}, "notes": ["Local fields, which are strong in a molecule or a molecular ion, would lower the index most along its bonds, and can halve the birefringence, though they hardly changed a carbonate's.", "The onsets rest on HSE06's gap, which is too narrow in such crystals, and leave out excitons, which lower a real edge and so take back much of that error, or reverse it. In our two tests, that gap lay 0.3 and 0.4 eV above the measured edge of absorption.", "Coordinates of k are in the reciprocal axes of the conventional cell.", "The remaining notes are on the crystal's structure and ground state.", "In a crystal of molecules, the gap in r²SCAN+rVV10 was typically 35 to 45% narrower than by G₀W₀ in our tests."], "structure": {"cell": {"a": 5.447, "b": 7.122, "c": 13.845, "alpha": 92.73, "beta": 93.61, "gamma": 93.65}, "sites": [["C", "2i", -0.0209, 0.2645, 0.0912], ["C", "2i", 0.0297, 0.2735, 0.2003], ["C", "2i", 0.2004, 0.6737, 0.7505], ["C", "2i", 0.2503, 0.1482, 0.5995], ["C", "2i", 0.2834, 0.7016, 0.3353], ["C", "2i", 0.3243, 0.2192, 0.4273], ["C", "2i", 0.3229, 0.1488, 0.6973], ["C", "2i", 0.36, 0.7014, 0.4331], ["C", "2i", 0.4063, 0.2234, 0.5326], ["C", "2i", 0.4423, 0.7765, 0.2702], ["H", "2i", 0.1025, 0.6076, 0.9319], ["H", "2i", 0.0895, 0.1375, 0.2231], ["H", "2i", 0.1482, 0.8556, 0.9328], ["H", "2i", 0.0675, 0.0895, 0.5744], ["H", "2i", 0.1002, 0.6457, 0.3098], ["H", "2i", 0.17, 0.6677, 0.6717], ["H", "2i", 0.1828, 0.3779, 0.2203], ["H", "2i", 0.1291, 0.2449, 0.4174], ["H", "2i", 0.1681, 0.2366, 0.9666], ["H", "2i", 0.1981, 0.0943, 0.7487], ["H", "2i", 0.2553, 0.5363, 0.7724], ["H", "2i", 0.2359, 0.6415, 0.4836], ["H", "2i", 0.3033, 0.133, 0.0609], ["H", "2i", 0.3546, 0.777, 0.7703], ["H", "2i", 0.3234, 0.3692, 0.0554], ["H", "2i", 0.3482, 0.0814, 0.3921], ["H", "2i", 0.4289, 0.3244, 0.3892], ["O", "2i", 0.0813, 0.7662, 0.1386], ["O", "2i", 0.4479, 0.6029, 0.1007], ["O", "2i", 0.4668, 0.9438, 0.1085], ["N", "2i", 0.2098, 0.2484, 0.0401], ["S", "2i", 0.3508, 0.7718, 0.1448]], "relaxed_in": "r²SCAN+rVV10", "starting_structure": "a measured one from the Crystallography Open Database"}, "values": {"refractive_index_at_long_wavelengths": 1.69, "electronic_permittivity": 2.85, "refractive_index_at_589_nm": 1.72, "refractive_index_at_589_nm_by_polarisation": {"at 23° from b": 1.58, "at 31° from a": 1.76, "at 19° from c": 1.8}, "birefringence_at_long_wavelengths": 0.193, "birefringence_at_589_nm": 0.221, "abbe_number": 33, "onset_of_direct_absorption_at_1_per_μm_eV": 5.16, "onset_above_band_gap_eV": 0.0, "onset_of_direct_absorption_at_10_per_μm_eV": 5.19, "direct_absorption_at_589_nm_per_μm": 0, "efficiency_of_an_ideal_solar_cell_0.5_μm_thick_by_direct_absorption_percent": 0.0}, "ground_state": {"method": "r²SCAN+rVV10", "program": "dft", "energy_above_hull_meV_per_atom": 110, "magnetic_order": "none"}, "notes_on_the_results": {"notes": ["Every transition is moved up by 0.80 eV, which makes the least direct gap 5.16 eV, as in HSE06. That is also its band gap.", "The transition across r²SCAN+rVV10's least direct gap, at the zone-boundary point k = (0.5, 0, 0), is allowed: its Kane energy 2|p|²/m is 1.97 eV, as a mean over polarisations.", "Some polarisation reaches 1 per μm at 5.16 eV, and at 5.52 eV all of them do, a spread of 0.36 eV. The first polarisation lies at 3° from c and the last at 25° from b, 89° apart.", "Up to 12 eV, the mean ε₂, smoothed by 0.1 eV, has a peak of 5.2 at 5.9 eV.", "The remaining notes are on the crystal's structure and ground state.", "Its volume ends 7% smaller than in the measured structure from which it began. The calculation leaves out thermal and zero-point expansion."]}, "run_times": {"this_property": ["HSE06 single point with band energies (64 atoms, 12 k-points, bands at 8 k-points): 27 s on 16 vCPUs (AMD EPYC).", "r²SCAN+rVV10 single point with independent-particle optics (64 atoms, 32 k-points, 226 bands, k·p interpolation between the k-points): 52 s on 16 vCPUs (AMD EPYC).", "r²SCAN+rVV10 single point with independent-particle optics (64 atoms, 32 k-points, 1 k-point for the optics, 92 empty bands): 26 s on 16 vCPUs (AMD EPYC).", "Together these used 28 vCPU-minutes."]}}